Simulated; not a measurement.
{"property": "core-level binding energies and their shifts (XPS)", "surface": "bare CoSi₂(111), ending in a Si–Co–Si trilayer", "species": "CF3 (trifluoromethyl radical), after a reaction on the surface. It is split into CF2 (bonded to the surface's Co and Si) and F (bonded to the surface's Si). Within the adsorbate 1 C–F bond opened.", "structure_from": "r²SCAN+rVV10 in our DFT code relaxed it, after a search with a learned potential. That search was for the whole adsorbate and met this product on the way, so other products may lie lower, and the barrier to it wasn't calculated. In that functional it lies at -3.33 eV from the clean slab and the free adsorbate.", "series": ["Core levels of the products of the adsorption of CFx on bare CoSi₂(111), ending in a Si–Co–Si trilayer, changing the number of F", "Core levels of the products of the adsorption of CF3 on bare silicides and aluminides, changing the compound"], "slab": "The slab was cut from the bulk crystal, with 3 Si–Co–Si trilayers. The lowest is held at the bulk's places. Here its cell has 54 Si, 27 Co, C and 3 F in all, on 1.10 nm², which makes 0.91 of the added species per nm².", "definition": "A binding energy is the energy that takes one electron out of that atom's core shell, with the other electrons relaxed and the nuclei held, as in the main line of an X-ray photoelectron spectrum (XPS). It counts from the Fermi level. For a shift from a gas, the clean face's work function is added. A shift is this line less the other, so that a positive one is a higher binding energy. Its initial-state part is the change in the depth of the shell's Kohn–Sham level without a hole, and its final-state part is the rest, which is negative where the hole is better screened. Satellites, multiplets and vibrations are left out.", "method": "Plane-wave PAW DFT in VASP 6.6.1, in r²SCAN, RPBE and PBEsol, all on that one structure, with a cutoff of 450 eV, real-space projectors, Gaussian smearing of 0.15 eV, a shifted 3×3 mesh, and the Coulomb kernel cut off across the vacuum. The PAW files are Si_GW, Co, C and F. Each energy is the difference of two self-consistent total energies, with and without the hole (ΔSCF). The hole is spherical and has no spin, and the rest of the core is frozen. The runs have no spin. The electron goes to the Fermi level. Our own classical correction, for a charge and its mirror image with the calculated dipole, takes out the repulsion of the hole's periodic images. Charges are Bader's, from critic2, and count the hole's own. They're only a rough guide to a shift, since a hole makes its atom's basin swell, and the border between two atoms of one element moves easily. So a species' gain of Bader electrons overstates what the hole draws from the slab, most of all where its atom is bonded to the surface. A bond here is a distance within about 0.4 Å of the sum of two covalent radii.", "scale": "The calculation gives only differences, so each functional is made to match one measured line of each element, which no shift depends on: F 1s at 694.31 eV in HF gas (as given by Beach, 1985); C 1s at 290.84 eV in CH4 gas (as given by Wang and Chong, 2025); Co 2p3/2 at 778.06 eV from the Fermi level in CoTe₂ (as given by Shelke et al., 2025); Si 2p3/2 at 107.1 eV in SiH4 gas (our estimate from the 107.3 eV that Ozaki et al., 2016 give for Si 2p, which we take for the doublet's centre).", "known_errors": "Our lab check was on faces of metals, clean and with atoms or small molecules. r²SCAN missed 19 measured shifts of the substrate's own top atoms by 0.07 eV on average, or 20% of their mean size (RPBE by 0.06 eV and PBEsol by 0.06 eV), and by 0.1 at most, and had the right sign in 15 of the 15 of 0.2 eV or more. It missed 34 binding energies by 0.20 eV on average, or 0.05% (RPBE by 0.26 eV and PBEsol by 0.27 eV), and by 0.7 at most. In a change of those from one species or surface to another it missed by 0.29 eV, or 23% of the changes' mean size. That met our own marks. It had no case like this one, with such a species on this sort of substrate, so these values' errors may be larger. The scale of Co is set in a metallic crystal, and carries over to other materials less well. On such scales r²SCAN's binding energies of gases were off from measurements by -0.1 to +0.1 eV for Sn, -1.2 to -0.3 eV for Ti, -1.1 to -0.3 eV for Cr, +0.3 to +0.4 eV for Fe and +0.2 to +0.9 eV for Co (at most 0.3%), and no other element was tested. A distance between such a line and another element's has that error too, and shifts between like compounds should be surer. On the molecules by which we chose the PAW files, r²SCAN's shifts differed on average from those of all-electron PySCF, whose whole core relaxes, by 0.03 eV for F (3%; 8 molecules; 0.01 eV in the final-state part alone), 0.05 eV for C (1%; 10 molecules; 0.03 eV in the final-state part alone), 0.04 eV for Co (5%; 2 molecules; 0.17 eV in the final-state part alone) and 0.18 eV for Si (7%; 6 molecules; 0.11 eV in the final-state part alone). In tests on Al, Cu or Ru, a line moved by 0.02 eV on average and 0.07 at most with the holes twice as far apart, at the same coverage (6 holes, in PBEsol); by 0.01 eV on average and 0.02 at most with a finer k-mesh (6 holes, in PBEsol); by 0.04 eV on average and 0.14 at most with a cutoff of 600 eV and exact projectors (6 holes, in r²SCAN). At the top of a tall species the holes' distance moved one by 0.11 eV. No thicker slab of a metal was tested. No shift of a surface species from a free molecule was checked against measurements, and such a one also has the error of the face's vacuum level. The lines are for this coverage, and include the field of the species in the other cells. In three PBEsol tests outside metals, a quarter of the coverage moved a line by 0.14 to 0.37 eV, or 14 to 27% of the species' change to the vacuum level. A line also depends on its structure: bonds 0.02 Å shorter moved one molecule's Hf 4f by 0.22 eV.", "substrate": {"about": "Its own lines are of a hole in a supercell of 81 atoms of the bulk crystal, at the slab's calculated lattice. The scales' crystals have lattices of their own, so even a pure metal's line can differ a little from the one that sets its scale.", "binding_energy_eV": {"Co 2p3/2": {"r²SCAN": 778.54, "RPBE": 778.61, "PBEsol": 778.59}, "Si 2p3/2": {"r²SCAN": 99.39, "RPBE": 99.5, "PBEsol": 99.58}}, "clean_face's_work_function_eV": {"r²SCAN": 5.29, "RPBE": 5.06, "PBEsol": 5.2}, "work_function_with_the_species_in_r²SCAN_eV": 5.56}, "lines": [{"line": "F 1s", "atom": "F1", "which_is": "F, bonded to Si of the surface", "atoms_like_it_with_itself": 1, "bond_lengths_ang": {"surface Si": [1.6]}, "height_over_the_clean_face's_outermost_heavy_atom_ang": 1.5, "binding_energy_eV": {"r²SCAN": 684.54, "RPBE": 684.55, "PBEsol": 684.62}, "shifts": [{"from": "free HF's F bonded to H", "eV": {"r²SCAN": -4.48, "RPBE": -4.7, "PBEsol": -4.49}, "initial-state_part_in_r²SCAN_eV": 0.18, "final-state_part_in_r²SCAN_eV": -4.66}], "in_r²SCAN": {"bader_charge_without_and_with_the_hole_e": [-0.85, -0.08], "species'_gain_of_bader_electrons_with_the_hole": 0.28, "correction_for_the_hole's_images_already_included_eV": -0.02}}, {"line": "C 1s", "atom": "C2", "which_is": "C in CF2, bonded to 2 F, and to Si and Co of the surface", "atoms_like_it_with_itself": 1, "bond_lengths_ang": {"F": [1.35, 1.35], "surface Si": [1.93], "surface Co": [1.98]}, "height_over_the_clean_face's_outermost_heavy_atom_ang": 1.3, "binding_energy_eV": {"r²SCAN": 286.54, "RPBE": 286.54, "PBEsol": 286.74}, "shifts": [{"from": "free CH4's C bonded to 4 H", "eV": {"r²SCAN": 0.99, "RPBE": 0.75, "PBEsol": 1.1}, "initial-state_part_in_r²SCAN_eV": 5.86, "final-state_part_in_r²SCAN_eV": -4.87}], "in_r²SCAN": {"bader_charge_without_and_with_the_hole_e": [0.56, 0.01], "species'_gain_of_bader_electrons_with_the_hole": 0.94, "correction_for_the_hole's_images_already_included_eV": 0.0}}, {"line": "F 1s", "atom": "F3", "which_is": "F in CF2, bonded to C", "atoms_like_it_with_itself": 2, "bond_lengths_ang": {"C": [1.35]}, "height_over_the_clean_face's_outermost_heavy_atom_ang": 2.1, "binding_energy_eV": {"r²SCAN": 685.55, "RPBE": 685.6, "PBEsol": 685.7}, "shifts": [{"from": "free HF's F bonded to H", "eV": {"r²SCAN": -3.47, "RPBE": -3.66, "PBEsol": -3.41}, "initial-state_part_in_r²SCAN_eV": 1.27, "final-state_part_in_r²SCAN_eV": -4.74}], "in_r²SCAN": {"bader_charge_without_and_with_the_hole_e": [-0.67, 0.02], "species'_gain_of_bader_electrons_with_the_hole": 0.67, "correction_for_the_hole's_images_already_included_eV": -0.03}}, {"line": "Co 2p3/2", "atom": "Co4", "which_is": "surface Co bonded to 7 Si, and to C of the species", "atoms_like_it_with_itself": 1, "bond_lengths_ang": {"Si": "2.26 to 2.47", "species C": [1.98]}, "height_over_the_clean_face's_outermost_heavy_atom_ang": -0.4, "binding_energy_eV": {"r²SCAN": 778.51, "RPBE": 778.57, "PBEsol": 778.57}, "shifts": [{"from": "the substrate's own line", "eV": {"r²SCAN": -0.03, "RPBE": -0.04, "PBEsol": -0.02}, "initial-state_part_in_r²SCAN_eV": 0.1, "final-state_part_in_r²SCAN_eV": -0.13}], "in_r²SCAN": {"bader_charge_without_and_with_the_hole_e": [-0.76, -0.55], "correction_for_the_hole's_images_already_included_eV": 0.0}}, {"line": "Si 2p3/2", "atom": "Si5", "which_is": "surface Si bonded to 3 Co and 3 Si, and to C of the species", "atoms_like_it_with_itself": 1, "bond_lengths_ang": {"Co": [2.23, 2.24, 2.36], "Si": [2.58, 2.59, 2.6], "species C": [1.93]}, "height_over_the_clean_face's_outermost_heavy_atom_ang": 0.0, "binding_energy_eV": {"r²SCAN": 98.94, "RPBE": 99.05, "PBEsol": 99.16}, "shifts": [{"from": "the substrate's own line", "eV": {"r²SCAN": -0.45, "RPBE": -0.44, "PBEsol": -0.41}, "initial-state_part_in_r²SCAN_eV": -0.43, "final-state_part_in_r²SCAN_eV": -0.02}], "in_r²SCAN": {"bader_charge_without_and_with_the_hole_e": [0.99, 0.01], "correction_for_the_hole's_images_already_included_eV": 0.0}}, {"line": "Si 2p3/2", "atom": "Si6", "which_is": "surface Si bonded to 3 Co and 3 Si, and to F of the species", "atoms_like_it_with_itself": 1, "bond_lengths_ang": {"Co": [2.31, 2.31, 2.32], "Si": [2.57, 2.57, 2.58], "species F": [1.6]}, "height_over_the_clean_face's_outermost_heavy_atom_ang": -0.1, "binding_energy_eV": {"r²SCAN": 99.75, "RPBE": 99.82, "PBEsol": 99.89}, "shifts": [{"from": "the substrate's own line", "eV": {"r²SCAN": 0.36, "RPBE": 0.32, "PBEsol": 0.31}, "initial-state_part_in_r²SCAN_eV": 0.23, "final-state_part_in_r²SCAN_eV": 0.13}], "in_r²SCAN": {"bader_charge_without_and_with_the_hole_e": [1.19, 0.42], "correction_for_the_hole's_images_already_included_eV": 0.0}}], "agreement_of_the_functionals": {"shifts_whose_sign_they_agree_on": 5, "shifts_whose_sign_they_disagree_on": 0, "other_shifts_within_0.1_eV_of_zero_in_one_or_more": 1, "their_mean_span": "0.15 eV, or 9% of the shifts' mean size"}, "clean_face's_top_atoms'_binding_energies_in_r²SCAN_eV": ["Si bonded to 3 Co and 3 Si, 0.0 Å deep: 98.54", "Co bonded to 7 Si, 0.7 Å deep: 778.24", "Si bonded to 4 Co and 3 Si, 1.4 Å deep: 99.23", "Si bonded to 4 Co, 2.9 Å deep: 99.33"], "structure": {"about": "In Å, with z along the outward normal. The atoms with lines are numbered, and the rest of the species and the slab's nearest atoms follow.", "cell_ang": [[11.259, 0.0, 0.0], [-5.629, 9.75, 0.0], [0.0, 0.0, 20.0]], "atoms": ["F1 0.00 0.00 0.00", "C2 -3.76 -1.34 -0.21", "F3 -2.66 -1.43 0.57", "Co4 -3.80 -2.27 -1.97", "Si5 -3.79 0.05 -1.55", "Si6 -0.04 -0.05 -1.60", "F -4.81 -1.44 0.62", "Co -5.67 1.04 -2.25", "Co -1.94 1.03 -2.35", "Si -1.86 -3.36 -1.57", "Si -5.72 -3.37 -1.52", "Co -0.05 -2.25 -2.31", "Co 1.85 1.03 -2.39", "Si -3.80 -4.37 -2.97", "Si -1.96 -1.17 -2.91", "Si -5.63 -1.16 -2.94", "Si -3.80 -2.23 -4.44", "Si 1.85 -1.18 -2.96", "Si -0.05 2.12 -2.98", "Si -3.81 2.17 -3.03"]}, "run_times": ["the ground state of a slab in VASP, in PBEsol and then RPBE and then r²SCAN (85 atoms): 1,242 s on 16 vCPUs (Intel Xeon).", "a core hole of a slab in VASP, in PBEsol and then RPBE and then r²SCAN, 6 runs (85 atoms): 937 to 2,531 s each on 16 vCPUs (AMD EPYC, Intel Xeon)."]}